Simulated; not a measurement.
{"formula": "Cs3Dy3ZrS8", "space_group": "R-3m", "property": "effective masses", "method": {"name": "r²SCAN+rVV10 without spin–orbit coupling or phonons, as the bare bands' conductivity masses, averaged over each edge's carriers at 300 K", "program": "Our DFT code and BoltzTraP2 26.3.1", "known_error": "We have no test with 4f electrons in the core, and in our tests against HSE06 with spin–orbit coupling, r²SCAN's mean masses were 8% off for the electrons of 12 semiconductors and 13% off for the holes of nine, which were mostly too light."}, "notes": ["A carrier's mass is the harmonic mean over directions.", "The distance to the next band is the least at one k-point, among the states within 0.1 eV of the edge.", "Real 4f levels, which are left out, can lie within the gap, and then take the place of a band edge.", "Spin–orbit coupling splits a degenerate valence top, and can make the holes' density-of-states mass lighter.", "The remaining notes are on the crystal's structure and ground state.", "Dy is calculated as trivalent, with its 4f electrons held in the core, so their moment and levels are left out. Its PAW file is pslibrary's, regenerated with an added f projector that was set by agreement with VASP.", "The gap in r²SCAN+rVV10 is usually too narrow, but the 4f levels that are left out, above all Pr's and Tb's, can really lie inside a wide gap, and make the real one narrower still."], "structure": {"cell": {"a": 7.906, "c": 24.442}, "sites": [["Cs", "9d", 0.5, 0, 0.5], ["Dy", "9e", 0.5, 0, 0], ["Zr", "3a", 0, 0, 0], ["S", "6c", 0, 0, 0.2727], ["S", "18h", 0.1587, 0.8413, 0.0589]], "relaxed_in": "r²SCAN+rVV10", "starting_structure": "a calculated one from the Alexandria database"}, "values": {"electron_mass_mₑ": 0.64, "electron_masses_by_direction_mₑ": {"in the ab plane": 0.56, "along c": 0.9}, "electron_density_of_states_mass_mₑ": 0.62, "effective_density_of_conduction_states_at_300_K_per_cm3": 1.2e+19, "conduction_bottom_at": "Γ", "distance_to_the_next_conduction_band_eV": 0.26, "hole_mass_mₑ": 0.88, "hole_masses_by_direction_mₑ": {"in the ab plane": 0.6, "along c": 13}, "hole_density_of_states_mass_mₑ": 2.1, "effective_density_of_valence_states_at_300_K_per_cm3": 7.6e+19, "valence_top_at": "Γ", "distance_to_the_next_valence_band_eV": 0.0}, "ground_state": {"method": "r²SCAN+rVV10", "program": "our DFT code", "energy_above_hull_meV_per_atom": 4, "magnetic_order_without_4f_moments": "none"}, "notes_on_the_results": {"notes": ["Two bands meet at the valence top, to within 5 meV."]}, "run_times": {"this_property": ["Our DFT code, r²SCAN+rVV10 single point with band energies, 5 runs (15 atoms, 25 k-points): from 10 s (bands at 24 k-points) to 36 s (bands at 320 k-points) on 16 vCPUs, summing to 1.9 min.", "BoltzTraP2, band interpolation and Boltzmann transport (15 atoms, 6 bands, 193 irreducible k-points): 5 s on 4 vCPUs (Intel Xeon).", "Together these used 31 vCPU-minutes."]}}